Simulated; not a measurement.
{"formula": "Y4BBr6", "space_group": "C2/c", "property": "magnetic ground state among collinear orders", "method": {"name": "r²SCAN+rVV10", "program": "dft", "known_error": "On oxides and halides that come out as metals without a U in our tests, it told rightly whether a magnet has a net moment or is an antiferromagnet in 25 of 44, and gave moments to 32 of 38 that have no magnetic order. Its competing phases and elements may have used any of our builds. Put on one zero, their energies agreed within 0.13 meV per atom in nine of ten, but about one magnetic run in fifty ended in another state."}, "notes": ["The moments are spins alone, and a site's is that within a sphere whose radius is about 0.4 of its atom's shortest bond.", "A label such as Y1 counts that element's sites, in the structure's order.", "This is the lowest state found from 11 collinear starts.", "Without a U, r²SCAN+rVV10 can turn an insulating oxide or halide with moments into a metal.", "r²SCAN+rVV10 can give a metal moments that are too large, or that the real one lacks, and can choose the wrong order."], "caution": "Some of these results are doubtful; see the notes after them.", "structure": {"cell": {"a": 17.75, "b": 11.13, "c": 12.489, "beta": 97.72}, "sites": [["Y", "8f", 0.0312, 0.112, 0.0902], ["Y", "8f", 0.0358, 0.3511, 0.6062], ["Y", "8f", 0.0941, 0.1228, 0.8115], ["Y", "8f", 0.1676, 0.1212, 0.5497], ["B", "8f", 0.0372, 0.1254, 0.6064], ["Br", "8f", 0.0374, 0.3781, 0.1078], ["Br", "8f", 0.1093, 0.3838, 0.823], ["Br", "8f", 0.1113, 0.14, 0.3173], ["Br", "8f", 0.1815, 0.1319, 0.0318], ["Br", "8f", 0.1815, 0.3767, 0.5348], ["Br", "8f", 0.2463, 0.1206, 0.7548]], "relaxed_in": "r²SCAN+rVV10", "starting_structure": "a measured one from the Crystallography Open Database"}, "values": {"magnetic_order": "ferromagnetic", "kind_of_order_is_decided_in_this_method": false, "net_moment_μB_per_formula_unit": 0.33, "magnetisation_T": 0.012, "site_moments_μB": {"Y1": 0.03, "Y3": 0.03, "B": -0.03}, "spin_polarisation_at_fermi_level_percent": -8}, "ground_state": {"method": "r²SCAN+rVV10", "program": "dft", "energy_above_hull_meV_per_atom": 0}, "notes_on_the_results": {"notes": ["Its moments are too faint for the states to be ranked, so the kind of order isn't decided.", "The polarisation is averaged over about 0.1 eV, and is negative since it favours the minority spin.", "An estimate puts this formula's other structure higher. It rests on a stored DFT result in the DFT code's r²SCAN, shifted by a fit to the scale of the DFT code's r²SCAN+rVV10. Only the shift depends on a structure that a learned potential relaxed.", "The pairs that Br bridges at over 140° are Y–Br–Y at 5.86 to 5.98 Å (167 to 175°).", "The ground state's Fermi level lies about 0.5 eV above a gap of about 0.6 eV, with 4 electrons between them for every 44 atoms."]}}